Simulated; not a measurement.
{"formula": "Cu3N", "space_group": "Pm-3m", "property": "point defect", "of": {"defect": "Si on N's site"}, "method": {"name": "HSE06 supercell at one k-point, with the atoms held where r²SCAN left them after a search in PBEsol, and corrected for its size", "program": "VASP 6.6.1, with our DFT code for the band gap and the permittivities, and pydefect 0.10.1 for the correction", "known_error": "Only two deep acceptors' levels were checked, which were 0.06 and 0.13 eV deeper than measured."}, "notes": ["Charges from +1 to −1 were calculated, in a supercell of 64 atoms whose images lie 10.7 Å apart. There, at one mean-value k-point, away from Γ, VASP relaxed seven defect structures with PBEsol, and then, with r²SCAN, the best at each charge that the defect held. A relaxation stops, often at its first step in the second functional, once it is predicted to gain under 4 meV more in the first or 8 meV in the second, and that gain is counted. One that runs out of steps may have up to 50 meV left. The size correction (after Kumagai and Oba) uses a static permittivity of 12.9.", "Only the nearest neighbours are listed, so longer bonds may be left out.", "A shallow level's depth isn't the hybrid's own, since the model takes its mass and permittivity from the study in r²SCAN."], "caution": "The crystal's structure or ground state is in some doubt; see the notes after the results.", "structure": {"cell": {"a": 3.788}, "sites": [["Cu", "3c", 0, 0.5, 0.5], ["N", "1b", 0.5, 0.5, 0.5]], "relaxed_in": "r²SCAN", "starting_structure": "a measured one from the Crystallography Open Database"}, "values": {"host_band_gap_eV": 0.87, "stable_charges": [1, 0], "transition_levels": [{"charges": "+1/0", "above_valence_band_eV": 0.85, "below_conduction_band_eV": 0.02, "kind": "shallow donor"}]}, "ground_state": {"method": "r²SCAN", "program": "our DFT code", "energy_above_hull_meV_per_atom": 242, "magnetic_order": "none"}, "notes_on_the_results": {"notes": ["VASP then ran HSE06 on two of the defect's structures and on the perfect cell, with the atoms held. Those are the states that were stable in r²SCAN or might become so, and the hybrid hasn't tested any other charge. The valence-band top is the perfect cell's highest level, moved by r²SCAN's step from its k-point to the true top, and the gap of 0.9 eV is HSE06's by our DFT code.", "As the Fermi level rises through the gap, the defect's charge goes from +1 to 0. (+1/0) is shallow: no deeper state of its electron was found, and a hydrogen-like model with a calculated band mass of 0.22 free-electron masses binds it by roughly 0.018 eV. No negative state was found to be stable in the gap.", "Counting from the valence-band top, the study from r²SCAN's energies, in the same gap, has (+1/0) shallow, about 0.018 eV from the conduction-band bottom by a hydrogen-like model.", "At a charge of +1, it has 1 N at 1.87 Å and 3 Cu at 2.24 to 2.28 Å, where N had 6 Cu at 1.89 Å (of which 3 Cu are now 2.33 to 3.23 Å away), and lies 1.5 Å off the site, and one Cu atom has moved 2.6 Å off its site.", "The remaining notes are on the crystal's structure and ground state.", "Learned potentials relaxed some other structures of this formula and put them higher, and DFT didn't calculate them, so one may still be lower.", "In r²SCAN, a gap as narrow as this crystal's is often half the real one, or less."]}, "run_times": {"this_property": ["Our DFT code, r²SCAN single point (4 atoms, 256 k-points): 4 s on 4 vCPUs (AMD EPYC).", "Our DFT code, HSE06 single point with band energies (4 atoms, 256 k-points, bands at 1 k-point): 12 s on 16 vCPUs (AMD EPYC).", "Our DFT code, HSE06 single point (4 atoms, 256 k-points): 6 s on 16 vCPUs (AMD EPYC).", "Our DFT code, r²SCAN single point with band energies (4 atoms, 500 k-points, bands at 4 k-points): 5 s on 4 vCPUs (AMD EPYC).", "Our DFT code, r²SCAN DFPT Γ-point phonons, permittivity and Born charges with their ground state (4 atoms, 500 k-points, 5,324-point k-mesh for the density and further k-points of its own for the field's response): 89 s on 4 vCPUs (Intel Xeon).", "pydefect, finite-size charge corrections, 8 runs: 2 to 3 s each on 4 vCPUs (AMD EPYC), summing to 21 s.", "Its runs, timed or not, include those on the perfect crystal, and the semilocal search for the defect's structures."]}}